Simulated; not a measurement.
{"formula": "SrCo2(AsO4)2", "space_group": "R-3", "property": "electric field gradients and quadrupole couplings", "method": {"name": "r²SCAN+U (U = 2.3 eV on Co)", "program": "dft", "known_error": "In our tests on 74 crystals, none a known magnet or with a U, 83 quadrupole couplings lay typically 10% from the measured ones, but small ones can be far off, and in four salts with nearly degenerate d orbitals Fe's Mössbauer splittings were mostly 1.6 to 3 times too large."}, "notes": ["The gradients are for atoms at rest. Vzz is the tensor's principal value of largest size. A coupling is the size of eQVzz/h, for the isotope's tabulated quadrupole moment Q (Stone, IAEA, INDC(NDS)-0833, 2021). A site's number counts its element's sites in the structure's order.", "The gradients are those of the magnetic state, whose order, uneven filling of the orbitals or slight distortion can give a site a gradient or an asymmetry that the structure's symmetry forbids. Where it makes a site's atoms differ, the largest is given. An NQR line leaves out the hyperfine field of that order, which would split it.", "The remaining notes are on the crystal's structure and ground state.", "In our tests on oxides, the gap in r²SCAN with a U missed measured ones by 0.5 eV on average, and was about as often too wide as too narrow.", "r²SCAN+U can choose the wrong magnetic order, or give one to a crystal that really has none."], "caution": "The crystal's structure or ground state is in some doubt; see the notes after the results.", "structure": {"cell": {"a": 4.996, "c": 22.101}, "sites": [["Sr", "3a", 0, 0, 0], ["Co", "6c", 0, 0, 0.1723], ["As", "6c", 0, 0, 0.4201], ["O", "6c", 0, 0, 0.3452], ["O", "18f", 0.0005, 0.3514, 0.778]], "relaxed_in": "r²SCAN+U (U = 2.3 eV on Co)", "starting_structure": "a calculated one from the Open Quantum Materials Database"}, "values": {"sites": {"Sr": {"Vzz_1e21_V_per_m2": 2.86, "asymmetry": 0.0, "isotope": "87Sr", "quadrupole_coupling_size_MHz": 21.1, "highest_NQR_line_MHz": 3.51}, "Co": {"Vzz_1e21_V_per_m2": 10.5, "asymmetry": 0.0, "isotope": "59Co", "quadrupole_coupling_size_MHz": 107, "highest_NQR_line_MHz": 22.9}, "As": {"Vzz_1e21_V_per_m2": -7.72, "asymmetry": 0.0, "Vzz_axis": "along c (towards a neighbouring O)", "isotope": "75As", "quadrupole_coupling_size_MHz": 58.0, "highest_NQR_line_MHz": 29.0}, "O1": {"Vzz_1e21_V_per_m2": 12.9, "asymmetry": 0.0, "isotope": "17O", "quadrupole_coupling_size_MHz": 7.99, "highest_NQR_line_MHz": 2.4}, "O2": {"Vzz_1e21_V_per_m2": 12.6, "asymmetry": 0.16, "isotope": "17O", "quadrupole_coupling_size_MHz": 7.78, "highest_NQR_line_MHz": 2.32}}}, "ground_state": {"method": "r²SCAN+U", "program": "dft", "energy_above_hull_meV_per_atom": 19, "magnetic_order": "ferromagnetic", "kind_of_order_is_decided_in_this_method": false}, "notes_on_the_results": {"notes": ["By Löwdin's projections, As's p orbital along the axis of Vzz holds 0.69 electrons, and the two across it 0.67 each on average. These counts move charge from anions to cations, so they compare only between sites with like neighbours, and to about 0.03 electron. In our tests an imbalance of under 0.2 electron followed the gradient poorly.", "The remaining notes are on the crystal's structure and ground state.", "The crystal lies 19 meV per atom above another structure of this formula, one from the Materials Project in space group P-1.", "The magnetic order is undecided, since the lowest states are too close to rank with confidence.", "The gap depends on the order: in r²SCAN+U and on the same k-points, another state, with opposed spins and no net moment, has a gap that is 0.09 eV wider.", "The electrons with a U may settle in several states, and this is the lowest that a search found in this cell."]}, "run_times": {"this_property": ["r²SCAN+U single point with electric field gradients (13 atoms, 256 k-points, spin-polarised): 13 s on 16 vCPUs (AMD EPYC).", "r²SCAN+U single point (13 atoms, 256 k-points, spin-polarised): 16 s on 16 vCPUs (AMD EPYC).", "Together these used 7.7 vCPU-minutes."]}}